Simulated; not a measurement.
{"formula": "MoFe14Si", "space_group": "Cmmm", "property": "plasma frequency and Fermi velocity", "method": {"name": "r²SCAN", "program": "The DFT code and BoltzTraP2 26.3.1", "known_error": "In our tests on 28 metals, its plasma frequencies missed the measured ones by 13% in the median and were mostly too high, most of all in the magnets Fe and FeSn, at 1.7 and 2.6 times the measured."}, "notes": ["BoltzTraP2 interpolated the bands from 1281 irreducible k-points. The sums over the Fermi surface are at 300 K, without spin–orbit coupling. The plasma frequency is Drude's, unscreened. All electrons are taken to have one mean free path λ, which isn't calculated. Correlations that make electrons heavier are left out.", "These are the figures of the magnetic order that is given, and can change much with that order.", "The remaining notes are on the crystal's structure and ground state.", "r²SCAN puts the magnetic metals Cr, Fe and Co too low in energy beside many of their compounds, so one that has been made can seem unstable, most of all where that element is among its competing phases.", "r²SCAN can give a metal moments that are too large, or that the real one lacks, and can choose the wrong order."], "structure": {"cell": {"a": 5.762, "b": 8.115, "c": 8.115}, "sites": [["Mo", "2a", 0, 0, 0], ["Fe", "2c", 0.5, 0, 0.5], ["Fe", "2d", 0, 0, 0.5], ["Fe", "4e", 0.25, 0.25, 0], ["Fe", "4f", 0.25, 0.25, 0.5], ["Fe", "8n", 0, 0.2529, 0.2488], ["Fe", "8o", 0.2511, 0, 0.2551], ["Si", "2b", 0.5, 0, 0]], "relaxed_in": "r²SCAN", "starting_structure": "a calculated one from the Alexandria database"}, "values": {"plasma_frequency_eV": 3.43, "rms_fermi_velocity_1e5_m_per_s": 2.99, "resistivity_times_mean_free_path_1e-16_ohm_m2": 14.4, "lowest_plasma_frequency_eV": 2.54, "highest_plasma_frequency_eV": 3.89, "resistivity_times_mean_free_path_along_best_axis_1e-16_ohm_m2": 11.9, "resistivity_times_mean_free_path_along_worst_axis_1e-16_ohm_m2": 22.1, "spin_polarisation_of_current_percent": 34}, "ground_state": {"method": "r²SCAN", "program": "dft", "energy_above_hull_meV_per_atom": 59, "magnetic_order": "ferrimagnetic"}, "notes_on_the_results": {"notes": ["The plasma frequency is 3.89 eV along b, 3.71 along a and 2.54 along c, with a root mean square of 3.43.", "The resistivity times λ is 11.9 × 10⁻¹⁶ Ω m² along a, 12.7 along b and 22.1 along c, with a harmonic mean of 14.4.", "The mean plasma frequency is 2.81 eV for the majority spin and 1.97 eV for the minority spin, which add in squares. In these sums the two spins have 0.21 and 0.39 states per eV and atom, with root-mean-square velocities of 4.14 and 2.14 × 10⁵ m/s. With one relaxation time, the current's spin polarisation is 34%, in favour of the majority spin."]}, "run_times": {"this_property": ["r²SCAN single point with band energies, 15 runs (16 atoms, 1,024 k-points, spin-polarised): from 69 s (bands at 78 k-points) to 3.0 min (bands at 160 k-points) on 16 vCPUs, summing to 33 min.", "BoltzTraP2, band interpolation and Boltzmann transport, 4 runs (16 atoms, 26 bands): from 7 s (78 irreducible k-points) to 18 s (1,281 irreducible k-points) on 4 vCPUs (AMD EPYC), summing to 39 s.", "Together these used 8.9 vCPU-hours."]}}